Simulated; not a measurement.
{"formula": "YPd2Ge2", "space_group": "P4/nmm", "property": "electric field gradients and quadrupole couplings", "method": {"name": "r²SCAN", "program": "our DFT code", "known_error": "In our tests on 74 crystals, 83 quadrupole couplings of various elements lay typically 10% from the measured ones, and within 25% four times in five, though small ones can be far off."}, "notes": ["The gradients are for atoms at rest. Vzz is the tensor's principal value of largest size. A coupling is the size of eQVzz/h, for the isotope's tabulated quadrupole moment Q (Stone, IAEA, INDC(NDS)-0833, 2021). A site's number counts its element's sites in the structure's order."], "caution": "Some of these results are doubtful; see the notes after them.", "values": {"sites": {"Y": {"Vzz_1e21_V_per_m2": 2.4, "asymmetry": 0.0}, "Pd1": {"Vzz_1e21_V_per_m2": 0.95, "asymmetry": 0.0, "isotope": "105Pd", "quadrupole_coupling_size_MHz": 15.1, "highest_NQR_line_MHz": 4.54}, "Pd2": {"Vzz_1e21_V_per_m2": null}, "Ge1": {"Vzz_1e21_V_per_m2": -7.93, "asymmetry": 0.0, "Vzz_axis": "along c", "isotope": "73Ge", "quadrupole_coupling_size_MHz": 37.6, "highest_NQR_line_MHz": 6.26}, "Ge2": {"Vzz_1e21_V_per_m2": -0.3, "asymmetry": 0.0, "Vzz_axis": "along c (towards a neighbouring Pd)", "isotope": "73Ge", "quadrupole_coupling_size_MHz": 1.43, "highest_NQR_line_MHz": 0.239}}}, "structure": {"origin_choice": 2, "cell": {"a": 4.223, "c": 10.267}, "sites": [["Y", "2c", 0.25, 0.25, 0.2486], ["Pd", "2a", 0.75, 0.25, 0], ["Pd", "2c", 0.25, 0.25, 0.6315], ["Ge", "2b", 0.75, 0.25, 0.5], ["Ge", "2c", 0.25, 0.25, 0.8672]], "relaxed_in": "r²SCAN", "starting_structure": "a calculated one from the Alexandria database"}, "ground_state": {"method": "r²SCAN", "program": "our DFT code", "energy_above_hull_meV_per_atom": 36, "magnetic_order": "none"}, "notes_on_the_results": {"notes": ["In 10²¹ V/m², Vzz comes out as +0.01 (asymmetry 0.00) at Pd2. That isn't given as a value, since it changes much with the k-points.", "At Ge2, a coarser mesh of k-points changes the gradient by 8%.", "By Löwdin's projections, Ge1's p orbital along the axis of Vzz holds 1.12 electrons, and the two across it 0.89 each on average; Ge2's p orbital along the axis of Vzz holds 0.99 electrons, and the two across it 1.05 each on average. These counts move charge from anions to cations, so they compare only between sites with like neighbours, and to about 0.03 electron. In our tests such counts followed large changes of a gradient, but not always those of about 10%.", "The gradient at Pd1 is what is left of large parts that cancel. In our repeats of gradients over 0.3 × 10²¹ V/m² that passed our other checks, our DFT code's and VASP's sizes differed by over a quarter at 3 of 36 sites of Pd and 12 of 55 of Pt.", "At Y and Pd1, a coarser mesh of k-points may change the gradient by up to a quarter, or by 0.04 × 10²¹ V/m² where it is small.", "The remaining notes are on the crystal's structure and ground state.", "The crystal lies 36 meV per atom above another structure of this formula, one built by analogy with a form of TbPd₂Ge₂, in space group I4/mmm."]}, "run_times": {"this_property": ["Our DFT code, r²SCAN single point with electric field gradients (10 atoms, 2,250 k-points): 18 s on 16 vCPUs (AMD EPYC).", "Our DFT code, r²SCAN single point with electric field gradients (10 atoms, 968 k-points): 29 s on 4 vCPUs (AMD EPYC).", "Our DFT code, r²SCAN single point (10 atoms, 486 k-points): 41 s on 4 vCPUs (Intel Xeon).", "Together these used 9.5 vCPU-minutes."]}}